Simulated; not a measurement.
{"formula": "Gd2H2ICl3", "space_group": "P3m1", "property": "electric field gradients and quadrupole couplings", "method": {"name": "r²SCAN+rVV10", "program": "dft", "known_error": "In our tests on 74 crystals, none a known magnet or with a U, 83 quadrupole couplings lay typically 10% from the measured ones, but small ones can be far off, and in four salts with nearly degenerate d orbitals Fe's Mössbauer splittings were mostly 1.6 to 3 times too large."}, "notes": ["The gradients are for atoms at rest. Vzz is the tensor's principal value of largest size. A coupling is the size of eQVzz/h, for the isotope's tabulated quadrupole moment Q (Stone, IAEA, INDC(NDS)-0833, 2021). A site's number counts its element's sites in the structure's order.", "Spin–orbit coupling is left out, which can move the gradients at and beside Gd and I. In our tests it moved some heavy elements' by next to nothing, and Bi's in Bi₂Se₃ by over half.", "The gradient at Gd1 and Gd2 is less sure than the known error says: in our tests on three metals, Gd's was 0.4 to 1.6 times the measured one.", "The gradients are those of the magnetic state, whose order, uneven filling of the orbitals or slight distortion can give a site a gradient or an asymmetry that the structure's symmetry forbids. Where it makes a site's atoms differ, the largest is given. An NQR line leaves out the hyperfine field of that order, which would split it.", "Our tests had no ²H.", "The remaining notes are on the crystal's structure and ground state.", "The gap of a halide in r²SCAN+rVV10 is typically 25 to 35% too narrow, by our tests.", "With spin–orbit coupling a gap in r²SCAN+rVV10 is usually too narrow, so it needn't be nearer the real one than the gap without.", "r²SCAN+rVV10 can choose the wrong magnetic order, or give one to a crystal that really has none."], "values": {"sites": {"Gd1": {"Vzz_1e21_V_per_m2": 10.0, "asymmetry": 0.01, "isotope": "155Gd", "quadrupole_coupling_size_MHz": 308, "highest_NQR_line_MHz": 154}, "Gd2": {"Vzz_1e21_V_per_m2": 13.3, "asymmetry": 0.0, "isotope": "155Gd", "quadrupole_coupling_size_MHz": 409, "highest_NQR_line_MHz": 204}, "H1": {"Vzz_1e21_V_per_m2": -0.49, "asymmetry": 0.0, "isotope": "2H", "quadrupole_coupling_size_MHz": 0.034, "highest_NQR_line_MHz": 0.025}, "H2": {"Vzz_1e21_V_per_m2": -0.48, "asymmetry": 0.0, "isotope": "2H", "quadrupole_coupling_size_MHz": 0.033, "highest_NQR_line_MHz": 0.025}, "I": {"Vzz_1e21_V_per_m2": 12.6, "asymmetry": 0.0, "isotope": "127I", "quadrupole_coupling_size_MHz": 209, "highest_NQR_line_MHz": 62.8}, "Cl1": {"Vzz_1e21_V_per_m2": 0.33, "asymmetry": 0.03, "Vzz_axis": "along c", "isotope": "35Cl", "quadrupole_coupling_size_MHz": 0.646, "highest_NQR_line_MHz": 0.323}, "Cl2": {"Vzz_1e21_V_per_m2": -0.37, "asymmetry": 0.02, "Vzz_axis": "along c", "isotope": "35Cl", "quadrupole_coupling_size_MHz": 0.727, "highest_NQR_line_MHz": 0.363}, "Cl3": {"Vzz_1e21_V_per_m2": -0.26, "asymmetry": 0.03, "Vzz_axis": "along c", "isotope": "35Cl", "quadrupole_coupling_size_MHz": 0.522, "highest_NQR_line_MHz": 0.261}}}, "structure": {"cell": {"a": 3.849, "c": 13.543}, "sites": [["Gd", "1a", 0, 0, 0], ["Gd", "1a", 0, 0, 0.4702], ["H", "1b", "1/3", "2/3", 0.4705], ["H", "1c", "2/3", "1/3", 0.9957], ["I", "1b", "1/3", "2/3", 0.8384], ["Cl", "1b", "1/3", "2/3", 0.1267], ["Cl", "1c", "2/3", "1/3", 0.3422], ["Cl", "1c", "2/3", "1/3", 0.5987]], "relaxed_in": "r²SCAN+rVV10", "starting_structure": "a calculated one from the Open Quantum Materials Database"}, "ground_state": {"method": "r²SCAN+rVV10", "program": "dft", "energy_above_hull_meV_per_atom": 10, "magnetic_order": "antiferromagnetic"}, "notes_on_the_results": {"notes": ["By Löwdin's projections, Cl1's p orbital along the axis of Vzz holds 1.80 electrons, and the two across it 1.80 each on average; Cl2's p orbital along the axis of Vzz holds 1.80 electrons, and the two across it 1.80 each on average; Cl3's p orbital along the axis of Vzz holds 1.80 electrons, and the two across it 1.80 each on average. These counts move charge from anions to cations, so they compare only between sites with like neighbours, and to about 0.03 electron. In our tests an imbalance of under 0.2 electron followed the gradient poorly."]}, "run_times": {"this_property": ["r²SCAN+rVV10 single point with electric field gradients (16 atoms, 144 k-points, spin-polarised): 77 s on 16 vCPUs (Intel Xeon).", "r²SCAN+rVV10 single point (16 atoms, 144 k-points, spin-polarised): 90 s on 16 vCPUs (Intel Xeon).", "Together these used 45 vCPU-minutes."]}}